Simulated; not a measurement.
{"formula": "YRuGa2", "space_group": "P2_1/m", "property": "electric field gradients and quadrupole couplings", "method": {"name": "r²SCAN", "program": "dft", "known_error": "In our tests on 74 crystals, 83 quadrupole couplings of various elements lay typically 10% from the measured ones, and within 25% four times in five, though small ones can be far off."}, "notes": ["The gradients are for atoms at rest. Vzz is the tensor's principal value of largest size. A coupling is the size of eQVzz/h, for the isotope's tabulated quadrupole moment Q (Stone, IAEA, INDC(NDS)-0833, 2021)."], "caution": "Some of these results are doubtful; see the notes after them.", "structure": {"cell": {"a": 4.394, "b": 6.43, "c": 5.361, "beta": 107.83}, "sites": [["Y", "2e", 0.0561, 0.25, 0.1497], ["Ru", "2e", 0.8584, 0.25, 0.5975], ["Ga", "4f", 0.4021, 0.0533, 0.7185]], "relaxed_in": "r²SCAN", "starting_structure": "a calculated one from the Alexandria database"}, "values": {"sites": {"Y": {"Vzz_1e21_V_per_m2": -5.15, "asymmetry": 0.49}, "Ru": {"Vzz_1e21_V_per_m2": -5.58, "asymmetry": 0.68, "isotope": "101Ru", "quadrupole_coupling_size_MHz": 62.0, "highest_NQR_line_MHz": 17.3}, "Ga": {"Vzz_1e21_V_per_m2": 6.72, "asymmetry": 0.95, "Vzz_axis": "at 90° to its shortest bond (to Ga)", "isotope": "69Ga", "quadrupole_coupling_size_MHz": 27.8, "highest_NQR_line_MHz": 15.9}}}, "ground_state": {"method": "r²SCAN", "program": "dft", "energy_above_hull_meV_per_atom": 18, "magnetic_order": "none"}, "notes_on_the_results": {"notes": ["By Löwdin's projections, Ga's p orbital along the axis of Vzz holds 0.70 electrons, and the two across it 0.79 each on average. These counts move charge from anions to cations, so they compare only between sites with like neighbours, and to about 0.03 electron. In our tests an imbalance of under 0.2 electron followed the gradient poorly.", "At Y and Ru, a coarser mesh of k-points may change the gradient by up to a quarter, or by 0.04 × 10²¹ V/m² where it is small.", "Where the asymmetry is near 1, Vzz's sign and axis say little.", "The remaining notes are on the crystal's structure and ground state.", "Another structure of this formula, one from Alexandria in space group Pnma, lies 13 meV per atom below the crystal."]}, "run_times": {"this_property": ["r²SCAN single point with electric field gradients, 2 runs (8 atoms): 15 s (1,232 k-points) and 30 s (2,700 k-points) on 16 vCPUs (AMD EPYC).", "r²SCAN single point (8 atoms, 630 k-points): 12 s on 16 vCPUs (AMD EPYC).", "Together these used 15 vCPU-minutes."]}}